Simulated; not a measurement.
{"formula": "MgCdTe2", "space_group": "P3m1", "property": "surface energy and band edges", "of": {"face": "(0 1 -1 1)", "terminations": ["half a plane of Cd, with Mg at 0.57 Å beneath it as cut", "half a plane of Cd, with Te at 1.63 Å beneath it as cut"]}, "method": {"name": "r²SCAN+rVV10 on a slab", "program": "dft"}, "notes": ["The cut leaves half of one plane on each side, and a face that ends in a whole plane can have very different values.", "The cut breaks 5.2 Cd–Te (2.82 to 2.83 Å) and 2.6 Mg–Te (2.79 Å) bonds per nm², for the two new faces together.", "The slab's two sides differ, so its energy and stress are their means, and any pair of numbers is in the order of the terminations.", "The slab is bare and stoichiometric. A learned potential (PET-OMat) chose its cut.", "The values leave out spin–orbit coupling.", "The remaining notes are on the crystal's structure and ground state.", "The gap in r²SCAN+rVV10 is typically 20 to 30% too narrow, by our tests.", "With spin–orbit coupling a gap in r²SCAN+rVV10 is usually too narrow, so it needn't be nearer the real one than the gap without."], "caution": "Some of these results are doubtful; see the notes after them.", "values": {"mean_surface_energy_J_per_m2": null, "ionisation_energy_eV": null, "electron_affinity_eV": null}, "structure": {"cell": {"a": 4.584, "c": 7.483}, "sites": [["Mg", "1a", 0, 0, 0], ["Cd", "1b", "1/3", "2/3", 0.4951], ["Te", "1a", 0, 0, 0.6266], ["Te", "1b", "1/3", "2/3", 0.1175]], "relaxed_in": "r²SCAN+rVV10", "starting_structure": "a calculated one from the Alexandria database", "slab": {"atoms": 48, "thickness_A": 21.0, "surface_cell": {"a": 8.78, "b": 9.17, "gamma": 74.9}}}, "ground_state": {"method": "r²SCAN+rVV10", "program": "dft", "energy_above_hull_meV_per_atom": 4, "magnetic_order": "none"}, "notes_on_the_results": {"notes": ["As cut, the slab has an electric field inside, from a polar cut or from charge that passes between its sides, and it wasn't relaxed. Another termination of this face needn't have one. Such a field tilts a slab's levels, and makes its energy depend on its thickness. So its figures are unreliable, and none is given as a value."], "on_the_method": {"known_error": "None applies, since it gives no value."}}, "run_times": {"this_property": ["The learned potential PET-OMat, first guess at the structure, which DFT may not use (4 atoms): 10 s on 4 vCPUs (AMD EPYC).", "The learned potential PET-OMat, screening and relaxations of candidate slabs, 4 runs (at most 128 atoms): from 30 s (1 face) to 2.2 min (12 faces) on 16 vCPUs, summing to 4.1 min.", "r²SCAN+rVV10 relaxation in a fixed cell, 4 runs (cell with vacuum): from 19 s (16 atoms, 12 k-points, 5 steps) to 58 s (40 atoms, 9 k-points, 4 steps) on 16 vCPUs (AMD EPYC), summing to 2.6 min.", "r²SCAN+rVV10 single point, 11 runs: from 19 s (24 atoms, 15 k-points, cell with vacuum) to 3.5 min (48 atoms, 42 k-points, cell with vacuum) on 16 vCPUs (AMD EPYC), summing to 13 min.", "r²SCAN+rVV10 single point, 10 runs: from 9 s (4 atoms, 105 k-points) to 1.9 min (4 atoms, 1,596 k-points) on 4 vCPUs (AMD EPYC), summing to 6.3 min.", "r²SCAN+rVV10 single point with band energies, 2 runs (cell with vacuum): 47 s (24 atoms, 15 k-points, bands at 22 k-points) and 1.7 min (40 atoms, 9 k-points, bands at 20 k-points) on 16 vCPUs (AMD EPYC).", "r²SCAN+rVV10 single point with band energies (4 atoms, 75 k-points, bands at 1 k-point): 6 s on 4 vCPUs (AMD EPYC).", "HSE06 single point with band energies (4 atoms, 75 k-points, bands at 1 k-point): 14 s on 16 vCPUs (AMD EPYC).", "HSE06 single point, 2 runs (cell with vacuum): 3.5 min (16 atoms, 6 k-points) and 14 min (28 atoms, 4 k-points) on 16 vCPUs (AMD EPYC).", "Together these used 11 vCPU-hours.", "These runs were for 5 cuts of its faces together."]}}